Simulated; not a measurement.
{"material": "amorphous ErYO₃ on GaN", "family": "amorphous insulators on GaN and silicon carbide", "design": {"channel": "GaN", "host": "Y", "guest": "Er", "share": 0.5, "nitrogen": 0}, "what": "one periodic stack of amorphous ErYO₃ and GaN(0001), with two interfaces", "formula": "Er21Ga120Y21H18N120O72", "method": "Quenched from the melt with the learned potential PET-MAD, and partly relaxed in r²SCAN (our DFT code) with the channel's inner planes held. The barriers use this stack's line-up, HSE06 edges for the channel, and dielectric-dependent PBE0 edges for the vibrating glass. The channel is two mirrored halves, whose backs are capped with hydrogen and face each other across a gap.", "check_against_measurements": {"summary": "Barriers for holes were compared with 18 photoemission values from three groups, mostly of simple oxides on GaN. A change of insulator within one group's values was 0.63 eV off, against 1.03 eV for predicting no change, but among the metal oxides alone it was hardly better than predicting no change. Barriers for electrons failed the same check (1.6 eV off, no better than no change), and oxynitrides, the interface's own dipole and the other properties are unchecked.", "properties": {"barrier for holes": {"bar": "missed, with an error in a change of 0.63 eV, where 0.5 was allowed and predicting no change gives 1.03", "least_change_taken_as_resolved": "0.65 eV"}}, "failed": {"barrier for electrons": "an error in a change of 1.63 eV, against a bar of 0.50 and 1.60 for predicting no change"}}, "known_limit": "Against 12 measured cases on GaN and SiC, ten of this method's conduction edges were within about 0.8 eV, as often high as low. MgO's was about 3 eV too low, and that of an oxide of Al and Ti 1.5 eV too high. So a change in the barrier for electrons between insulators was no better than predicting none. Where our DFT code holds a lanthanide's 4f shell in the core, it uses pslibrary's PAW files with an added f projector. That projector was set by agreement with VASP, so a repeat in VASP isn't wholly independent.", "caveats": ["The learned potential treated Er as Y. DFT has Er with its 4f shell in the core, so the edges leave out any 4f levels.", "By our own rule, a cell is partly crystallised if its cations' strongest Bragg peak is over half a perfect crystal's. Glassy ones have 0.15 to 0.4 of it, and some lie between.", "The hybrid's gaps of these glasses can miss those of real films by about 2 eV either way. Silica's is 9.9 eV against a measured 8.9 (Afanas'ev and Stesmans, 2000), and MgO's barriers on GaN are 2.3 eV for holes and 0.1 for electrons, against a measured 1.2 and 2.8 (Supardan and colleagues, 2019)."], "quench_ps": 13.8, "partly_crystallised": false, "strongest_bragg_peak_of_the_cations": 0.301, "barriers_ev": {"electrons": 0.986, "holes": 1.281}, "r2scan_gap_at_one_k_point_ev": 2.149, "largest_force_left_ev_angstrom": 0.657, "structure_from_learned_potential": {"lattice_angstrom": [[9.567, 5.524, 0.0], [-9.567, 5.524, 0.0], [0.0, 0.0, 48.147]], "sites_fractional": [["Ga", 0.0013, 0.5063, 0.583], ["Ga", 0.1718, 0.8418, 0.5808], ["Ga", 0.0013, 0.9998, 0.5849], ["Ga", 0.1705, 0.3351, 0.5755], ["Ga", 0.33, 0.6704, 0.5818], ["Ga", 0.3406, 0.1683, 0.5837], ["Ga", 0.505, 0.5087, 0.582], ["Ga", 0.6696, 0.8341, 0.585], ["Ga", 0.5111, 0.0013, 0.5837], ["Ga", 0.6635, 0.3335, 0.5845], ["Ga", 0.8362, 0.6671, 0.5802], ["Ga", 0.8404, 0.1725, 0.5851], ["N", 0.1646, 0.6702, 0.5683], ["N", 0.3454, 0.0065, 0.5692], ["N", 0.17, 0.1662, 0.5704], ["N", 0.3348, 0.5042, 0.5686], ["N", 0.5033, 0.8319, 0.5697], ["N", 0.5008, 0.3383, 0.5697], ["N", 0.6707, 0.6722, 0.5687], ["N", 0.8362, 0.0036, 0.571], ["N", 0.6748, 0.1731, 0.5703], ["N", 0.8314, 0.4959, 0.5691], ["N", 0.0022, 0.8378, 0.5685], ["N", 0.0044, 0.3389, 0.5696], ["Ga", 0.166, 0.6669, 0.5284], ["Ga", 0.3359, 0.001, 0.5289], ["Ga", 0.1668, 0.1639, 0.5286], ["Ga", 0.3353, 0.5023, 0.5278], ["Ga", 0.5013, 0.8338, 0.5292], ["Ga", 0.5007, 0.3339, 0.5292], ["Ga", 0.6673, 0.6683, 0.5286], ["Ga", 0.8333, 0.0001, 0.53], ["Ga", 0.6678, 0.1679, 0.5296], ["Ga", 0.8324, 0.4985, 0.5288], ["Ga", 0.0002, 0.8341, 0.5285], ["Ga", 0.9981, 0.3337, 0.5284], ["N", 0.0, 0.5, 0.5155], ["N", 0.1667, 0.8333, 0.5155], ["N", 0.0, 0.0, 0.5155], ["N", 0.1667, 0.3333, 0.5155], ["N", 0.3333, 0.6667, 0.5155], ["N", 0.3333, 0.1667, 0.5155], ["N", 0.5, 0.5, 0.5155], ["N", 0.6667, 0.8333, 0.5155], ["N", 0.5, 0.0, 0.5155], ["N", 0.6667, 0.3333, 0.5155], ["N", 0.8333, 0.6667, 0.5155], ["N", 0.8333, 0.1667, 0.5155], ["Ga", 0.0, 0.5, 0.4749], ["Ga", 0.1667, 0.8333, 0.4749], ["Ga", 0.0, 0.0, 0.4749], ["Ga", 0.1667, 0.3333, 0.4749], ["Ga", 0.3333, 0.6667, 0.4749], ["Ga", 0.3333, 0.1667, 0.4749], ["Ga", 0.5, 0.5, 0.4749], ["Ga", 0.6667, 0.8333, 0.4749], ["Ga", 0.5, 0.0, 0.4749], ["Ga", 0.6667, 0.3333, 0.4749], ["Ga", 0.8333, 0.6667, 0.4749], ["Ga", 0.8333, 0.1667, 0.4749], ["N", 0.1667, 0.6667, 0.4616], ["N", 0.3333, 1.0, 0.4616], ["N", 0.1667, 0.1667, 0.4616], ["N", 0.3333, 0.5, 0.4616], ["N", 0.5, 0.8333, 0.4616], ["N", 0.5, 0.3333, 0.4616], ["N", 0.6667, 0.6667, 0.4616], ["N", 0.8333, 1.0, 0.4616], ["N", 0.6667, 0.1667, 0.4616], ["N", 0.8333, 0.5, 0.4616], ["N", 0.0, 0.8333, 0.4616], ["N", 1.0, 0.3333, 0.4616], ["Ga", 0.1667, 0.6667, 0.4209], ["Ga", 0.3333, 1.0, 0.4209], ["Ga", 0.1667, 0.1667, 0.4209], ["Ga", 0.3333, 0.5, 0.4209], ["Ga", 0.5, 0.8333, 0.4209], ["Ga", 0.5, 0.3333, 0.4209], ["Ga", 0.6667, 0.6667, 0.4209], ["Ga", 0.8333, 1.0, 0.4209], ["Ga", 0.6667, 0.1667, 0.4209], ["Ga", 0.8333, 0.5, 0.4209], ["Ga", 0.0, 0.8333, 0.4209], ["Ga", 1.0, 0.3333, 0.4209], ["N", 0.0, 0.5, 0.4076], ["N", 0.1667, 0.8333, 0.4076], ["N", 0.0, 0.0, 0.4076], ["N", 0.1667, 0.3333, 0.4076], ["N", 0.3333, 0.6667, 0.4076], ["N", 0.3333, 0.1667, 0.4076], ["N", 0.5, 0.5, 0.4076], ["N", 0.6667, 0.8333, 0.4076], ["N", 0.5, 0.0, 0.4076], ["N", 0.6667, 0.3333, 0.4076], ["N", 0.8333, 0.6667, 0.4076], ["N", 0.8333, 0.1667, 0.4076], ["Ga", 0.0, 0.5, 0.367], ["Ga", 0.1667, 0.8333, 0.367], ["Ga", 0.0, 0.0, 0.367], ["Ga", 0.1667, 0.3333, 0.367], ["Ga", 0.3333, 0.6667, 0.367], ["Ga", 0.3333, 0.1667, 0.367], ["Ga", 0.5, 0.5, 0.367], ["Ga", 0.6667, 0.8333, 0.367], ["Ga", 0.5, 0.0, 0.367], ["Ga", 0.6667, 0.3333, 0.367], ["Ga", 0.8333, 0.6667, 0.367], ["Ga", 0.8333, 0.1667, 0.367], ["N", 0.1667, 0.6667, 0.3537], ["N", 0.3333, 1.0, 0.3537], ["N", 0.1667, 0.1667, 0.3537], ["N", 0.3333, 0.5, 0.3537], ["N", 0.5, 0.8333, 0.3537], ["N", 0.5, 0.3333, 0.3537], ["N", 0.6667, 0.6667, 0.3537], ["N", 0.8333, 1.0, 0.3537], ["N", 0.6667, 0.1667, 0.3537], ["N", 0.8333, 0.5, 0.3537], ["N", 0.0, 0.8333, 0.3537], ["N", 1.0, 0.3333, 0.3537], ["H", 0.3333, 1.0, 0.3325], ["H", 0.1667, 0.1667, 0.3325], ["H", 0.3333, 0.5, 0.3325], ["H", 0.5, 0.8333, 0.3325], ["H", 0.6667, 0.6667, 0.3325], ["H", 0.6667, 0.1667, 0.3325], ["H", 0.8333, 0.5, 0.3325], ["H", 0.0, 0.8333, 0.3325], ["H", 1.0, 0.3333, 0.3325], ["Ga", 0.0044, 0.4998, 0.9971], ["Ga", 0.164, 0.8344, 0.9995], ["Ga", 0.9936, 0.9958, 0.9978], ["Ga", 0.1668, 0.3314, 0.0078], ["Ga", 0.3335, 0.6655, 0.9984], ["Ga", 0.3294, 0.1626, 0.0003], ["Ga", 0.5008, 0.4951, 0.9993], ["Ga", 0.6652, 0.8358, 0.9995], ["Ga", 0.4979, 0.9996, 0.0], ["Ga", 0.6677, 0.3306, 0.9986], ["Ga", 0.8331, 0.6662, 0.0008], ["Ga", 0.8331, 0.1659, 0.9982], ["N", 0.1668, 0.6661, 0.012], ["N", 0.3313, 0.9987, 0.0139], ["N", 0.1617, 0.1617, 0.0135], ["N", 0.3347, 0.4999, 0.0133], ["N", 0.4968, 0.8307, 0.0132], ["N", 0.5, 0.3292, 0.0131], ["N", 0.6634, 0.6654, 0.0128], ["N", 0.8333, 0.0014, 0.0132], ["N", 0.6675, 0.1661, 0.0129], ["N", 0.8357, 0.4975, 0.0122], ["N", 0.9989, 0.834, 0.0135], ["N", 0.9999, 0.3335, 0.0131], ["Ga", 0.1666, 0.6667, 0.0529], ["Ga", 0.3332, 0.9993, 0.0539], ["Ga", 0.1657, 0.1635, 0.0546], ["Ga", 0.3359, 0.5026, 0.0545], ["Ga", 0.4999, 0.8332, 0.0535], ["Ga", 0.5007, 0.3327, 0.0535], ["Ga", 0.6666, 0.6671, 0.0535], ["Ga", 0.8336, 0.0004, 0.0534], ["Ga", 0.6667, 0.1667, 0.0534], ["Ga", 0.8336, 0.4993, 0.0531], ["Ga", 0.0002, 0.8337, 0.0537], ["Ga", 0.9975, 0.3334, 0.0543], ["N", 0.0, 0.5, 0.0672], ["N", 0.1667, 0.8333, 0.0672], ["N", 0.0, 0.0, 0.0672], ["N", 0.1667, 0.3333, 0.0672], ["N", 0.3333, 0.6667, 0.0672], ["N", 0.3333, 0.1667, 0.0672], ["N", 0.5, 0.5, 0.0672], ["N", 0.6667, 0.8333, 0.0672], ["N", 0.5, 0.0, 0.0672], ["N", 0.6667, 0.3333, 0.0672], ["N", 0.8333, 0.6667, 0.0672], ["N", 0.8333, 0.1667, 0.0672], ["Ga", 0.0, 0.5, 0.1079], ["Ga", 0.1667, 0.8333, 0.1079], ["Ga", 0.0, 0.0, 0.1079], ["Ga", 0.1667, 0.3333, 0.1079], ["Ga", 0.3333, 0.6667, 0.1079], ["Ga", 0.3333, 0.1667, 0.1079], ["Ga", 0.5, 0.5, 0.1079], ["Ga", 0.6667, 0.8333, 0.1079], ["Ga", 0.5, 0.0, 0.1079], ["Ga", 0.6667, 0.3333, 0.1079], ["Ga", 0.8333, 0.6667, 0.1079], ["Ga", 0.8333, 0.1667, 0.1079], ["N", 0.1667, 0.6667, 0.1212], ["N", 0.3333, 1.0, 0.1212], ["N", 0.1667, 0.1667, 0.1212], ["N", 0.3333, 0.5, 0.1212], ["N", 0.5, 0.8333, 0.1212], ["N", 0.5, 0.3333, 0.1212], ["N", 0.6667, 0.6667, 0.1212], ["N", 0.8333, 1.0, 0.1212], ["N", 0.6667, 0.1667, 0.1212], ["N", 0.8333, 0.5, 0.1212], ["N", 0.0, 0.8333, 0.1212], ["N", 1.0, 0.3333, 0.1212], ["Ga", 0.1667, 0.6667, 0.1618], ["Ga", 0.3333, 1.0, 0.1618], ["Ga", 0.1667, 0.1667, 0.1618], ["Ga", 0.3333, 0.5, 0.1618], ["Ga", 0.5, 0.8333, 0.1618], ["Ga", 0.5, 0.3333, 0.1618], ["Ga", 0.6667, 0.6667, 0.1618], ["Ga", 0.8333, 1.0, 0.1618], ["Ga", 0.6667, 0.1667, 0.1618], ["Ga", 0.8333, 0.5, 0.1618], ["Ga", 0.0, 0.8333, 0.1618], ["Ga", 1.0, 0.3333, 0.1618], ["N", 0.0, 0.5, 0.1751], ["N", 0.1667, 0.8333, 0.1751], ["N", 0.0, 0.0, 0.1751], ["N", 0.1667, 0.3333, 0.1751], ["N", 0.3333, 0.6667, 0.1751], ["N", 0.3333, 0.1667, 0.1751], ["N", 0.5, 0.5, 0.1751], ["N", 0.6667, 0.8333, 0.1751], ["N", 0.5, 0.0, 0.1751], ["N", 0.6667, 0.3333, 0.1751], ["N", 0.8333, 0.6667, 0.1751], ["N", 0.8333, 0.1667, 0.1751], ["Ga", 0.0, 0.5, 0.2158], ["Ga", 0.1667, 0.8333, 0.2158], ["Ga", 0.0, 0.0, 0.2158], ["Ga", 0.1667, 0.3333, 0.2158], ["Ga", 0.3333, 0.6667, 0.2158], ["Ga", 0.3333, 0.1667, 0.2158], ["Ga", 0.5, 0.5, 0.2158], ["Ga", 0.6667, 0.8333, 0.2158], ["Ga", 0.5, 0.0, 0.2158], ["Ga", 0.6667, 0.3333, 0.2158], ["Ga", 0.8333, 0.6667, 0.2158], ["Ga", 0.8333, 0.1667, 0.2158], ["N", 0.1667, 0.6667, 0.2291], ["N", 0.3333, 1.0, 0.2291], ["N", 0.1667, 0.1667, 0.2291], ["N", 0.3333, 0.5, 0.2291], ["N", 0.5, 0.8333, 0.2291], ["N", 0.5, 0.3333, 0.2291], ["N", 0.6667, 0.6667, 0.2291], ["N", 0.8333, 1.0, 0.2291], ["N", 0.6667, 0.1667, 0.2291], ["N", 0.8333, 0.5, 0.2291], ["N", 0.0, 0.8333, 0.2291], ["N", 1.0, 0.3333, 0.2291], ["H", 0.3333, 1.0, 0.2503], ["H", 0.1667, 0.1667, 0.2503], ["H", 0.3333, 0.5, 0.2503], ["H", 0.5, 0.8333, 0.2503], ["H", 0.6667, 0.6667, 0.2503], ["H", 0.6667, 0.1667, 0.2503], ["H", 0.8333, 0.5, 0.2503], ["H", 0.0, 0.8333, 0.2503], ["H", 1.0, 0.3333, 0.2503], ["O", 0.0399, 0.8065, 0.6664], ["O", 0.8976, 0.0221, 0.7971], ["O", 0.3249, 0.9202, 0.6678], ["O", 0.3027, 0.6662, 0.619], ["O", 0.1864, 0.8245, 0.9039], ["O", 0.4849, 0.9545, 0.9067], ["Y", 0.4195, 0.1977, 0.7221], ["Er", 0.3248, 0.8246, 0.9388], ["O", 0.9971, 0.5086, 0.6217], ["Y", 0.8048, 0.4897, 0.6461], ["O", 0.0098, 0.2784, 0.692], ["O", 0.849, 0.1165, 0.9057], ["Er", 0.8447, 0.5059, 0.9383], ["O", 0.4669, 0.539, 0.6818], ["O", 0.477, 0.4628, 0.9619], ["O", 0.7486, 0.8388, 0.8544], ["O", 0.9231, 0.2687, 0.7475], ["Er", 0.9951, 0.3116, 0.9278], ["O", 0.2666, 0.5104, 0.7409], ["Y", 0.3172, 0.2882, 0.8753], ["Y", 0.5086, 0.1159, 0.6504], ["O", 0.3147, 0.0677, 0.785], ["O", 0.0171, 0.4812, 0.7954], ["Er", 0.0738, 0.5075, 0.7525], ["Y", 0.3581, 0.9737, 0.875], ["Er", 0.5952, 0.4746, 0.8159], ["O", 0.8424, 0.1811, 0.9606], ["Y", 0.1849, 0.0124, 0.6488], ["O", 0.6808, 0.831, 0.624], ["O", 0.9767, 0.9209, 0.9009], ["Er", 0.657, 0.9159, 0.8237], ["O", 0.3028, 0.1563, 0.9627], ["O", 0.2533, 0.6116, 0.6759], ["O", 0.7663, 0.6296, 0.6774], ["O", 0.8858, 0.3984, 0.9025], ["O", 0.8333, 0.1747, 0.8403], ["O", 0.4995, 0.4211, 0.7742], ["O", 0.8897, 0.5119, 0.7327], ["O", 0.8051, 0.6335, 0.906], ["Y", 0.6673, 0.0162, 0.9352], ["Y", 0.159, 0.0289, 0.8207], ["Er", 0.3508, 0.8021, 0.7044], ["O", 0.1877, 0.8691, 0.6178], ["O", 0.9845, 0.9839, 0.9598], ["O", 0.5653, 0.0092, 0.6201], ["Y", 0.477, 0.2869, 0.9376], ["O", 0.6543, 0.3201, 0.8257], ["Er", 0.7015, 0.4736, 0.7543], ["O", 0.3959, 0.9953, 0.7301], ["O", 0.3339, 0.6539, 0.9598], ["O", 0.1693, 0.8471, 0.9614], ["O", 0.0103, 0.9905, 0.623], ["O", 0.634, 0.3249, 0.6233], ["Er", 0.0424, 0.3644, 0.6493], ["Y", 0.6173, 0.027, 0.7456], ["O", 0.674, 0.8579, 0.9618], ["Y", 0.8914, 0.2141, 0.7951], ["Er", 0.8382, 0.3213, 0.7074], ["O", 0.8808, 0.5629, 0.8508], ["Er", 0.4562, 0.6754, 0.6475], ["O", 0.5564, 0.8526, 0.677], ["Y", 0.6362, 0.6291, 0.88], ["O", 0.6686, 0.3362, 0.9595], ["O", 0.1544, 0.7264, 0.732], ["O", 0.4882, 0.9531, 0.8389], ["O", 0.8341, 0.6493, 0.6177], ["Er", 0.4314, 0.372, 0.6483], ["O", 0.7064, 0.1863, 0.6729], ["Y", 0.9148, 0.0439, 0.8713], ["O", 0.3503, 0.1703, 0.6222], ["Y", 0.4773, 0.6083, 0.7612], ["O", 0.6374, 0.2598, 0.7342], ["O", 0.4927, 0.4315, 0.9046], ["O", 0.8892, 0.196, 0.6226], ["Y", 0.8503, 0.804, 0.6461], ["O", 0.5905, 0.726, 0.9122], ["O", 0.9902, 0.8854, 0.7313], ["Er", 0.736, 0.0246, 0.6504], ["O", 0.3322, 0.1336, 0.9038], ["O", 0.4344, 0.2243, 0.6786], ["O", 0.4926, 0.9976, 0.9622], ["O", 0.7913, 0.6024, 0.791], ["O", 0.2185, 0.2027, 0.7183], ["Y", 0.9814, 0.089, 0.7167], ["O", 0.4771, 0.4807, 0.8495], ["Er", 0.4023, 0.5431, 0.9308], ["Y", 0.1531, 0.9974, 0.9338], ["O", 0.6776, 0.6501, 0.7397], ["O", 0.1174, 0.1531, 0.8512], ["O", 0.8329, 0.6655, 0.9629], ["O", 0.7772, 0.9626, 0.7366], ["O", 0.851, 0.9525, 0.6799], ["Er", 0.1626, 0.708, 0.6464], ["O", 0.1235, 0.8413, 0.843], ["O", 0.6586, 0.0745, 0.7883], ["O", 0.9524, 0.4984, 0.6769], ["O", 0.4976, 0.5368, 0.619], ["O", 0.2067, 0.3683, 0.9104], ["Er", 0.6666, 0.7804, 0.7056], ["O", 0.2235, 0.3386, 0.6524], ["O", 0.037, 0.8461, 0.7884], ["O", 0.6123, 0.746, 0.7934], ["O", 0.0093, 0.4861, 0.9587], ["Er", 0.8048, 0.8043, 0.9363], ["Y", 0.4951, 0.1131, 0.8123], ["Er", 0.9966, 0.7479, 0.881], ["O", 0.5023, 0.7941, 0.7342], ["Er", 0.2555, 0.4159, 0.6998], ["O", 0.3611, 0.1351, 0.8443], ["Y", 0.9532, 0.6937, 0.705], ["Er", 0.987, 0.653, 0.8129], ["Y", 0.1804, 0.9147, 0.7537], ["Y", 0.8061, 0.3416, 0.8602], ["Er", 0.8345, 0.8323, 0.7724]]}, "structure_after_r2scan": {"lattice_angstrom": [[9.567, 5.524, 0.0], [-9.567, 5.524, 0.0], [0.0, 0.0, 48.147]], "sites_fractional": [["Ga", 0.9988, 0.4965, 0.5829], ["Ga", 0.1714, 0.8347, 0.5818], ["Ga", 0.0015, 0.9963, 0.5846], ["Ga", 0.1683, 0.3324, 0.5768], ["Ga", 0.3277, 0.6655, 0.5827], ["Ga", 0.3404, 0.1675, 0.5841], ["Ga", 0.5022, 0.5002, 0.5844], ["Ga", 0.667, 0.8276, 0.5847], ["Ga", 0.5073, 0.9952, 0.5834], ["Ga", 0.6696, 0.3315, 0.5825], ["Ga", 0.8345, 0.6596, 0.5826], ["Ga", 0.8361, 0.1626, 0.5842], ["N", 0.1628, 0.664, 0.5686], ["N", 0.3416, 0.0026, 0.5699], ["N", 0.1698, 0.1643, 0.5707], ["N", 0.3349, 0.5001, 0.5696], ["N", 0.5011, 0.8267, 0.5698], ["N", 0.5016, 0.3343, 0.57], ["N", 0.6682, 0.6637, 0.5701], ["N", 0.8344, 0.9948, 0.5706], ["N", 0.6718, 0.1649, 0.5696], ["N", 0.8347, 0.4958, 0.5687], ["N", 0.001, 0.831, 0.5697], ["N", 0.0005, 0.3302, 0.5693], ["Ga", 0.1658, 0.6663, 0.5287], ["Ga", 0.3352, 0.0007, 0.5292], ["Ga", 0.167, 0.1644, 0.5287], ["Ga", 0.3355, 0.5019, 0.5285], ["Ga", 0.5008, 0.8329, 0.5293], ["Ga", 0.5004, 0.3338, 0.5294], ["Ga", 0.667, 0.6667, 0.5295], ["Ga", 0.833, 0.9988, 0.5298], ["Ga", 0.6673, 0.1665, 0.5293], ["Ga", 0.8334, 0.4997, 0.5287], ["Ga", 0.9997, 0.8326, 0.5293], ["Ga", 0.9982, 0.333, 0.5284], ["N", 0.0, 0.5, 0.5155], ["N", 0.1667, 0.8333, 0.5155], ["N", 0.0, 0.0, 0.5155], ["N", 0.1667, 0.3333, 0.5155], ["N", 0.3333, 0.6667, 0.5155], ["N", 0.3333, 0.1667, 0.5155], ["N", 0.5, 0.5, 0.5155], ["N", 0.6667, 0.8333, 0.5155], ["N", 0.5, 0.0, 0.5155], ["N", 0.6667, 0.3333, 0.5155], ["N", 0.8333, 0.6667, 0.5155], ["N", 0.8333, 0.1667, 0.5155], ["Ga", 0.0, 0.5, 0.4749], ["Ga", 0.1667, 0.8333, 0.4749], ["Ga", 0.0, 0.0, 0.4749], ["Ga", 0.1667, 0.3333, 0.4749], ["Ga", 0.3333, 0.6667, 0.4749], ["Ga", 0.3333, 0.1667, 0.4749], ["Ga", 0.5, 0.5, 0.4749], ["Ga", 0.6667, 0.8333, 0.4749], ["Ga", 0.5, 0.0, 0.4749], ["Ga", 0.6667, 0.3333, 0.4749], ["Ga", 0.8333, 0.6667, 0.4749], ["Ga", 0.8333, 0.1667, 0.4749], ["N", 0.1667, 0.6667, 0.4616], ["N", 0.3333, 1.0, 0.4616], ["N", 0.1667, 0.1667, 0.4616], ["N", 0.3333, 0.5, 0.4616], ["N", 0.5, 0.8333, 0.4616], ["N", 0.5, 0.3333, 0.4616], ["N", 0.6667, 0.6667, 0.4616], ["N", 0.8333, 1.0, 0.4616], ["N", 0.6667, 0.1667, 0.4616], ["N", 0.8333, 0.5, 0.4616], ["N", 0.0, 0.8333, 0.4616], ["N", 1.0, 0.3333, 0.4616], ["Ga", 0.1667, 0.6667, 0.4209], ["Ga", 0.3333, 1.0, 0.4209], ["Ga", 0.1667, 0.1667, 0.4209], ["Ga", 0.3333, 0.5, 0.4209], ["Ga", 0.5, 0.8333, 0.4209], ["Ga", 0.5, 0.3333, 0.4209], ["Ga", 0.6667, 0.6667, 0.4209], ["Ga", 0.8333, 1.0, 0.4209], ["Ga", 0.6667, 0.1667, 0.4209], ["Ga", 0.8333, 0.5, 0.4209], ["Ga", 0.0, 0.8333, 0.4209], ["Ga", 1.0, 0.3333, 0.4209], ["N", 0.0, 0.5, 0.4076], ["N", 0.1667, 0.8333, 0.4076], ["N", 0.0, 0.0, 0.4076], ["N", 0.1667, 0.3333, 0.4076], ["N", 0.3333, 0.6667, 0.4076], ["N", 0.3333, 0.1667, 0.4076], ["N", 0.5, 0.5, 0.4076], ["N", 0.6667, 0.8333, 0.4076], ["N", 0.5, 0.0, 0.4076], ["N", 0.6667, 0.3333, 0.4076], ["N", 0.8333, 0.6667, 0.4076], ["N", 0.8333, 0.1667, 0.4076], ["Ga", 0.0, 0.5, 0.367], ["Ga", 0.1667, 0.8333, 0.367], ["Ga", 0.0, 0.0, 0.367], ["Ga", 0.1667, 0.3333, 0.367], ["Ga", 0.3333, 0.6667, 0.367], ["Ga", 0.3333, 0.1667, 0.367], ["Ga", 0.5, 0.5, 0.367], ["Ga", 0.6667, 0.8333, 0.367], ["Ga", 0.5, 0.0, 0.367], ["Ga", 0.6667, 0.3333, 0.367], ["Ga", 0.8333, 0.6667, 0.367], ["Ga", 0.8333, 0.1667, 0.367], ["N", 0.1667, 0.6667, 0.3537], ["N", 0.3333, 1.0, 0.3537], ["N", 0.1667, 0.1667, 0.3537], ["N", 0.3333, 0.5, 0.3537], ["N", 0.5, 0.8333, 0.3537], ["N", 0.5, 0.3333, 0.3537], ["N", 0.6667, 0.6667, 0.3537], ["N", 0.8333, 1.0, 0.3537], ["N", 0.6667, 0.1667, 0.3537], ["N", 0.8333, 0.5, 0.3537], ["N", 0.0, 0.8333, 0.3537], ["N", 1.0, 0.3333, 0.3537], ["H", 0.3333, 1.0, 0.3325], ["H", 0.1667, 0.1667, 0.3325], ["H", 0.3333, 0.5, 0.3325], ["H", 0.5, 0.8333, 0.3325], ["H", 0.6667, 0.6667, 0.3325], ["H", 0.6667, 0.1667, 0.3325], ["H", 0.8333, 0.5, 0.3325], ["H", 0.0, 0.8333, 0.3325], ["H", 1.0, 0.3333, 0.3325], ["Ga", 0.9994, 0.5006, 0.9972], ["Ga", 0.162, 0.836, 0.9995], ["Ga", 0.991, 0.9961, 0.9982], ["Ga", 0.1645, 0.3324, 0.0071], ["Ga", 0.3307, 0.6682, 0.9986], ["Ga", 0.3274, 0.1634, 0.0001], ["Ga", 0.4971, 0.4974, 0.9995], ["Ga", 0.6631, 0.8364, 0.0], ["Ga", 0.4954, 0.9991, 0.9995], ["Ga", 0.664, 0.332, 0.9981], ["Ga", 0.8307, 0.6673, 0.001], ["Ga", 0.8288, 0.1649, 0.9976], ["N", 0.1631, 0.6668, 0.0121], ["N", 0.3299, 0.9999, 0.0136], ["N", 0.1599, 0.1628, 0.0134], ["N", 0.3315, 0.5016, 0.0132], ["N", 0.495, 0.832, 0.0134], ["N", 0.4972, 0.3308, 0.0128], ["N", 0.6614, 0.6661, 0.013], ["N", 0.8313, 0.0025, 0.0134], ["N", 0.6642, 0.1671, 0.0123], ["N", 0.8317, 0.498, 0.0123], ["N", 0.9968, 0.8346, 0.0136], ["N", 0.9968, 0.3336, 0.0125], ["Ga", 0.166, 0.6668, 0.0529], ["Ga", 0.3332, 0.9996, 0.0537], ["Ga", 0.1655, 0.1639, 0.0544], ["Ga", 0.3352, 0.5025, 0.0544], ["Ga", 0.4996, 0.8335, 0.0536], ["Ga", 0.5004, 0.3329, 0.0534], ["Ga", 0.6662, 0.6671, 0.0535], ["Ga", 0.8335, 0.0007, 0.0534], ["Ga", 0.6661, 0.1668, 0.053], ["Ga", 0.833, 0.4993, 0.0531], ["Ga", 1.0, 0.8338, 0.0537], ["Ga", 0.997, 0.3333, 0.0539], ["N", 0.0, 0.5, 0.0672], ["N", 0.1667, 0.8333, 0.0672], ["N", 0.0, 0.0, 0.0672], ["N", 0.1667, 0.3333, 0.0672], ["N", 0.3333, 0.6667, 0.0672], ["N", 0.3333, 0.1667, 0.0672], ["N", 0.5, 0.5, 0.0672], ["N", 0.6667, 0.8333, 0.0672], ["N", 0.5, 0.0, 0.0672], ["N", 0.6667, 0.3333, 0.0672], ["N", 0.8333, 0.6667, 0.0672], ["N", 0.8333, 0.1667, 0.0672], ["Ga", 0.0, 0.5, 0.1079], ["Ga", 0.1667, 0.8333, 0.1079], ["Ga", 0.0, 0.0, 0.1079], ["Ga", 0.1667, 0.3333, 0.1079], ["Ga", 0.3333, 0.6667, 0.1079], ["Ga", 0.3333, 0.1667, 0.1079], ["Ga", 0.5, 0.5, 0.1079], ["Ga", 0.6667, 0.8333, 0.1079], ["Ga", 0.5, 0.0, 0.1079], ["Ga", 0.6667, 0.3333, 0.1079], ["Ga", 0.8333, 0.6667, 0.1079], ["Ga", 0.8333, 0.1667, 0.1079], ["N", 0.1667, 0.6667, 0.1212], ["N", 0.3333, 1.0, 0.1212], ["N", 0.1667, 0.1667, 0.1212], ["N", 0.3333, 0.5, 0.1212], ["N", 0.5, 0.8333, 0.1212], ["N", 0.5, 0.3333, 0.1212], ["N", 0.6667, 0.6667, 0.1212], ["N", 0.8333, 1.0, 0.1212], ["N", 0.6667, 0.1667, 0.1212], ["N", 0.8333, 0.5, 0.1212], ["N", 0.0, 0.8333, 0.1212], ["N", 1.0, 0.3333, 0.1212], ["Ga", 0.1667, 0.6667, 0.1618], ["Ga", 0.3333, 1.0, 0.1618], ["Ga", 0.1667, 0.1667, 0.1618], ["Ga", 0.3333, 0.5, 0.1618], ["Ga", 0.5, 0.8333, 0.1618], ["Ga", 0.5, 0.3333, 0.1618], ["Ga", 0.6667, 0.6667, 0.1618], ["Ga", 0.8333, 1.0, 0.1618], ["Ga", 0.6667, 0.1667, 0.1618], ["Ga", 0.8333, 0.5, 0.1618], ["Ga", 0.0, 0.8333, 0.1618], ["Ga", 1.0, 0.3333, 0.1618], ["N", 0.0, 0.5, 0.1751], ["N", 0.1667, 0.8333, 0.1751], ["N", 0.0, 0.0, 0.1751], ["N", 0.1667, 0.3333, 0.1751], ["N", 0.3333, 0.6667, 0.1751], ["N", 0.3333, 0.1667, 0.1751], ["N", 0.5, 0.5, 0.1751], ["N", 0.6667, 0.8333, 0.1751], ["N", 0.5, 0.0, 0.1751], ["N", 0.6667, 0.3333, 0.1751], ["N", 0.8333, 0.6667, 0.1751], ["N", 0.8333, 0.1667, 0.1751], ["Ga", 0.0, 0.5, 0.2158], ["Ga", 0.1667, 0.8333, 0.2158], ["Ga", 0.0, 0.0, 0.2158], ["Ga", 0.1667, 0.3333, 0.2158], ["Ga", 0.3333, 0.6667, 0.2158], ["Ga", 0.3333, 0.1667, 0.2158], ["Ga", 0.5, 0.5, 0.2158], ["Ga", 0.6667, 0.8333, 0.2158], ["Ga", 0.5, 0.0, 0.2158], ["Ga", 0.6667, 0.3333, 0.2158], ["Ga", 0.8333, 0.6667, 0.2158], ["Ga", 0.8333, 0.1667, 0.2158], ["N", 0.1667, 0.6667, 0.2291], ["N", 0.3333, 1.0, 0.2291], ["N", 0.1667, 0.1667, 0.2291], ["N", 0.3333, 0.5, 0.2291], ["N", 0.5, 0.8333, 0.2291], ["N", 0.5, 0.3333, 0.2291], ["N", 0.6667, 0.6667, 0.2291], ["N", 0.8333, 1.0, 0.2291], ["N", 0.6667, 0.1667, 0.2291], ["N", 0.8333, 0.5, 0.2291], ["N", 0.0, 0.8333, 0.2291], ["N", 1.0, 0.3333, 0.2291], ["H", 0.3333, 1.0, 0.2503], ["H", 0.1667, 0.1667, 0.2503], ["H", 0.3333, 0.5, 0.2503], ["H", 0.5, 0.8333, 0.2503], ["H", 0.6667, 0.6667, 0.2503], ["H", 0.6667, 0.1667, 0.2503], ["H", 0.8333, 0.5, 0.2503], ["H", 0.0, 0.8333, 0.2503], ["H", 1.0, 0.3333, 0.2503], ["O", 0.0448, 0.7933, 0.6665], ["O", 0.9309, 0.0413, 0.7938], ["O", 0.3582, 0.9947, 0.6764], ["O", 0.2983, 0.6596, 0.6198], ["O", 0.1691, 0.8292, 0.9039], ["O", 0.4667, 0.9532, 0.906], ["Y", 0.4264, 0.1756, 0.7087], ["Er", 0.3131, 0.8261, 0.9382], ["O", 0.9932, 0.4808, 0.621], ["Y", 0.7414, 0.4789, 0.6535], ["O", 0.9984, 0.2845, 0.6973], ["O", 0.836, 0.1262, 0.9044], ["Er", 0.8341, 0.5116, 0.938], ["O", 0.4397, 0.5299, 0.6811], ["O", 0.4667, 0.4699, 0.962], ["O", 0.735, 0.8499, 0.8538], ["O", 0.9117, 0.2947, 0.7517], ["Er", 0.9756, 0.3165, 0.9283], ["O", 0.2506, 0.4982, 0.7434], ["Y", 0.3217, 0.2938, 0.8719], ["Y", 0.5288, 0.1461, 0.6454], ["O", 0.3074, 0.0809, 0.7859], ["O", 0.0233, 0.5061, 0.7979], ["Er", 0.0691, 0.5189, 0.7548], ["Y", 0.3423, 0.9784, 0.8746], ["Er", 0.6305, 0.4944, 0.8204], ["O", 0.829, 0.1738, 0.9599], ["Y", 0.1881, 0.9885, 0.6477], ["O", 0.67, 0.8148, 0.6241], ["O", 0.9628, 0.9237, 0.9013], ["Er", 0.6451, 0.9381, 0.8251], ["O", 0.3014, 0.159, 0.9624], ["O", 0.2462, 0.6328, 0.6779], ["O", 0.764, 0.6614, 0.6815], ["O", 0.8788, 0.4126, 0.9016], ["O", 0.8276, 0.1711, 0.8404], ["O", 0.5166, 0.4499, 0.7815], ["O", 0.8874, 0.5215, 0.735], ["O", 0.7917, 0.6399, 0.9065], ["Y", 0.6528, 0.0036, 0.9336], ["Y", 0.1459, 0.0409, 0.8187], ["Er", 0.3617, 0.8217, 0.7035], ["O", 0.1948, 0.8468, 0.6194], ["O", 0.9793, 0.9812, 0.9602], ["O", 0.5461, 0.9942, 0.6206], ["Y", 0.4678, 0.2993, 0.9369], ["O", 0.6533, 0.3192, 0.8287], ["Er", 0.6902, 0.4839, 0.7546], ["O", 0.4225, 0.9939, 0.7349], ["O", 0.3262, 0.6627, 0.9601], ["O", 0.1667, 0.8533, 0.9615], ["O", 0.0196, 0.9849, 0.6225], ["O", 0.6639, 0.3264, 0.6202], ["Er", 0.9686, 0.3227, 0.6515], ["Y", 0.6065, 0.9663, 0.7537], ["O", 0.6722, 0.8575, 0.9626], ["Y", 0.8974, 0.2206, 0.7948], ["Er", 0.8209, 0.322, 0.7115], ["O", 0.8544, 0.5749, 0.8487], ["Er", 0.4479, 0.6658, 0.6471], ["O", 0.545, 0.8413, 0.6763], ["Y", 0.6244, 0.6433, 0.881], ["O", 0.6596, 0.3446, 0.9589], ["O", 0.1611, 0.7355, 0.7314], ["O", 0.4712, 0.959, 0.8379], ["O", 0.8274, 0.6378, 0.6207], ["Er", 0.3698, 0.3498, 0.652], ["O", 0.724, 0.1891, 0.6709], ["Y", 0.9076, 0.0517, 0.8714], ["O", 0.349, 0.172, 0.6235], ["Y", 0.4673, 0.6069, 0.7626], ["O", 0.6235, 0.2974, 0.7292], ["O", 0.4733, 0.4435, 0.9045], ["O", 0.8651, 0.1602, 0.6216], ["Y", 0.8544, 0.81, 0.6457], ["O", 0.5805, 0.7411, 0.9137], ["O", 0.0025, 0.8969, 0.7311], ["Er", 0.7072, 0.0021, 0.6496], ["O", 0.326, 0.1427, 0.903], ["O", 0.5266, 0.3092, 0.6723], ["O", 0.4849, 0.988, 0.9617], ["O", 0.7983, 0.6294, 0.7908], ["O", 0.2325, 0.1984, 0.7022], ["Y", 0.9862, 0.0836, 0.7106], ["O", 0.4868, 0.4921, 0.8491], ["Er", 0.3888, 0.5496, 0.9317], ["Y", 0.1473, 0.0025, 0.9335], ["O", 0.6718, 0.6572, 0.741], ["O", 0.113, 0.1659, 0.8516], ["O", 0.8286, 0.6689, 0.9631], ["O", 0.7836, 0.9581, 0.7348], ["O", 0.8443, 0.9557, 0.6775], ["Er", 0.1279, 0.6617, 0.6447], ["O", 0.105, 0.8526, 0.8436], ["O", 0.6659, 0.0925, 0.7915], ["O", 0.9187, 0.4896, 0.6769], ["O", 0.4834, 0.5072, 0.6224], ["O", 0.1876, 0.3832, 0.9165], ["Er", 0.6618, 0.7716, 0.7043], ["O", 0.1799, 0.358, 0.6529], ["O", 0.0459, 0.855, 0.7866], ["O", 0.5979, 0.8086, 0.7861], ["O", 0.991, 0.4852, 0.9588], ["Er", 0.8002, 0.807, 0.9374], ["Y", 0.488, 0.1266, 0.8115], ["Er", 0.9806, 0.7558, 0.881], ["O", 0.4897, 0.7673, 0.7308], ["Er", 0.2304, 0.4397, 0.6986], ["O", 0.3529, 0.1441, 0.8439], ["Y", 0.9612, 0.698, 0.7063], ["Er", 0.9869, 0.6729, 0.813], ["Y", 0.197, 0.9287, 0.7536], ["Y", 0.8151, 0.3531, 0.8589], ["Er", 0.8505, 0.8473, 0.7693]]}, "definitions": "The barrier for holes is the channel's valence edge less the insulator's, and that for electrons is the insulator's conduction edge less the channel's. By our own rule, the glass's valence edge passes over one filled level for every 20 anions, which in oxides usually puts it 0.2 to 0.7 eV under the highest, and with nitrogen can put it further. Its conduction edge passes over up to as many empty levels that are spread over fewer than ten atoms.", "run_times": ["r²SCAN and HSE06 on the channel's crystal in our DFT code (4 atoms): 11 s on 16 vCPUs (Intel Xeon).", "melt, quench and vibrations of the glass with PET-MAD, 6 runs (100 atoms): 722 to 1,623 s each on 4 vCPUs (Intel Xeon).", "r²SCAN relaxation of the glass in our DFT code, 6 runs (100 atoms): 269 to 690 s each on 16 vCPUs (Intel Xeon).", "levels of the glass in our DFT code, once with HSE06 and twice with dielectric-dependent PBE0, 6 runs (100 atoms): 216 to 736 s each on 16 vCPUs (AMD EPYC, Intel Xeon).", "melt and quench of the insulator on the channel with PET-MAD, 10 runs (282 atoms): 687 to 2,097 s each on 16 vCPUs (AMD EPYC, Intel Xeon).", "r²SCAN relaxation of the stack in our DFT code, 10 runs (372 atoms): 693 to 1,261 s each on 16 vCPUs (Intel Xeon)."]}